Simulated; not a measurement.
{"formula": "C11H7ClFN3O", "space_group": "Cc", "property": "band gap", "method": {"name": "HSE06, without phonons or spin–orbit coupling, but for the values that name the coupling", "program": "dft", "known_error": ""}, "structure": {"cell": {"a": 18.571, "b": 3.741, "c": 14.762, "beta": 100.84}, "sites": [["C", "4a", 0, -0.0003, 0], ["C", "4a", 0.0082, 0.0204, 0.3487], ["C", "4a", 0.1623, 0.3999, 0.0653], ["C", "4a", 0.1696, 0.3388, 0.1587], ["C", "4a", 0.2175, 0.2773, 0.0222], ["C", "4a", 0.2294, 0.1641, 0.2092], ["C", "4a", 0.2794, 0.0965, 0.0699], ["C", "4a", 0.2841, 0.0427, 0.1647], ["C", "4a", 0.3954, 0.2007, 0.553], ["C", "4a", 0.4343, 0.3131, 0.4775], ["C", "4a", 0.4421, 0.3339, 0.3259], ["H", "4a", 0.0223, 0.0659, 0.5715], ["H", "4a", 0.0376, 0.1044, 0.2954], ["H", "4a", 0.1164, 0.4547, 0.5258], ["H", "4a", 0.2333, 0.1205, 0.2823], ["H", "4a", 0.3304, 0.1027, 0.7025], ["H", "4a", 0.32, 0.0032, 0.9512], ["H", "4a", 0.4198, 0.2699, 0.2546], ["O", "4a", 0.4208, 0.2657, 0.6341], ["N", "4a", 0.0369, 0.1053, 0.4356], ["N", "4a", 0.3315, 0.0262, 0.5209], ["N", "4a", 0.405, 0.2308, 0.3901], ["Cl", "4a", 0.2085, 0.3572, 0.9049], ["F", "4a", 0.1161, 0.4589, 0.2018]], "relaxed_in": "r²SCAN+rVV10", "starting_structure": "a measured one from the Crystallography Open Database"}, "values": {"band_gap_eV": 3.3, "gap_type": "direct", "valence_top_at": "Γ", "conduction_bottom_at": "Γ", "least_direct_gap_eV": 3.3, "band_gap_with_spin_orbit_eV": 3.3}, "ground_state": {"method": "r²SCAN+rVV10", "program": "dft", "energy_above_hull_meV_per_atom": 317, "band_gap_eV": 2.51, "magnetic_order": "none"}, "notes_on_the_results": {"notes": ["Spin–orbit coupling doesn't change the gap in r²SCAN on this structure, and so is taken not to change HSE06's."]}, "run_times": {"this_property": ["HSE06 single point with band energies (48 atoms, 24 k-points, bands at 3 k-points): 40 s on 32 vCPUs (Intel Xeon).", "r²SCAN single point, 2 runs (48 atoms): 8 s (24 k-points) and 26 s (80 k-points) on 16 vCPUs (Intel Xeon).", "r²SCAN single point with band energies, 2 runs (48 atoms, 24 k-points): 12 s (bands at 5 k-points) and 20 s (bands at 62 k-points) on 16 vCPUs (Intel Xeon).", "r²SCAN+SOC single point with band energies (48 atoms, 24 k-points, with a search for the band edges over many further k-points): 2.4 min on 16 vCPUs (Intel Xeon).", "Together these used 77 vCPU-minutes.", "Of these, the runs added for a study of the band edges with spin–orbit coupling (methods run: r²SCAN, r²SCAN+SOC) used 56 vCPU-minutes.", "A calculation may also rest on runs that weren't added for it."]}}